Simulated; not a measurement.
{"formula": "Ag3MnPd3O8", "space_group": "C2/m", "property": "magnetocrystalline anisotropy and orbital moments", "method": {"name": "r²SCAN with spin–orbit coupling, by second variation with a local stand-in for r²SCAN's exchange–correlation kernel in the spins' response", "program": "dft", "known_error": "On 20 ferromagnetic metals in our tests, given their measured structures and orders, it had the measured easy direction for 15 and the anisotropy constant within a factor of two for 10, but another order can reverse its sign."}, "notes": ["These values belong to the calculated collinear order, which may well not be the real one, and another order would have others.", "The finest k-mesh has 1,920 points, with 118 empty bands and a smearing of 0.1 eV.", "The remaining notes are on the crystal's structure and ground state.", "Without a U, r²SCAN can turn an insulating oxide or halide with moments into a metal.", "r²SCAN can give a metal moments that are too large, or that the real one lacks, and can choose the wrong order."], "caution": "Some of these results are doubtful; see the notes after them.", "values": {"anisotropy_constant_MJ_per_m3": null}, "structure": {"cell": {"a": 10.971, "b": 5.979, "c": 8.015, "beta": 129.15}, "sites": [["Ag", "2a", 0, 0, 0], ["Ag", "4e", 0.25, 0.25, 0], ["Mn", "2d", 0, 0.5, 0.5], ["Pd", "2c", 0, 0, 0.5], ["Pd", "4f", 0.25, 0.25, 0.5], ["O", "4i", 0.0967, 0, 0.3234], ["O", "4i", 0.414, 0, 0.6449], ["O", "8j", 0.1439, 0.2629, 0.6741]], "relaxed_in": "r²SCAN", "starting_structure": "a calculated one from the Alexandria database"}, "ground_state": {"method": "r²SCAN", "program": "dft", "energy_above_hull_meV_per_atom": 99, "magnetic_order": "ferrimagnetic", "kind_of_order_is_decided_in_this_method": false}, "notes_on_the_results": {"notes": ["None of the figures below is given as a value, since r²SCAN loses the gap that the crystal has in its ground state.", "Spin–orbit coupling is added to the collinear state by second variation. In r²SCAN the spin moments within atomic spheres are Mn 2.53, Pd1 −0.51, Pd2 0.52, O1 −0.08, O2 0.05, O3 0.11 μB. The net spin moment gives μ₀M = 0.23 T. The magnetic atoms are taken to be those of Mn, Pd1 and Pd2.", "The easiest direction comes out as [−0.55 0 1]. Spins along b cost 0.159 meV per magnetic atom more, and along [0.78 0 1], the hardest, 0.258. The barrier between the first two is K = 0.50 MJ/m³.", "Orbital moments within atomic spheres, in second variation, with the spins along [−0.55 0 1] and then along b, and positive where parallel to the atom's spin: Mn −0.016 and −0.005; Pd1 0.012 and 0.080; Pd2 0.011 and 0.098; O1 −0.002 and 0.002; O2 0.003 and −0.001 μB.", "In the calculated order, spins are opposed in all of the Mn–Pd1 pairs at 2.99 Å and in none of the Pd2–Pd2 pairs at 2.99 Å. An element's sites are numbered as they come in the structure. The real crystal's pattern can be another.", "The remaining notes are on the crystal's structure and ground state.", "The magnetic order is undecided, since the lowest states are too close to rank with confidence."]}, "run_times": {"this_property": ["r²SCAN single point with force-theorem magnetic anisotropy, 2 runs (15 atoms, 240 k-points, spin-polarised): 89 s and 5.7 min (1,920-point k-mesh for the non-self-consistent bands) on 16 vCPUs (Intel Xeon).", "pymatgen, Ewald sums of magnetic dipoles: 1 s on 4 vCPUs (Intel Xeon).", "Together these used 1.9 vCPU-hours."]}}